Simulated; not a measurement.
{"formula": "ErBiW2O9", "space_group": "Pnma", "property": "a calculation that gave no result", "of": "the paramagnet's gap, local moments and mass enhancement, from its d electrons' repulsion", "method": {"name": "DFT+DMFT, starting from the crystal as relaxed in r²SCAN", "program": "Quantum ESPRESSO 7.5", "settings": {"double_counting": "following", "bands": "pbesol", "kelvin": 600, "anion_u": true}, "in_general": "Dynamical mean-field theory solves open d shells' density–density repulsion by quantum Monte Carlo, without magnetic order, spin–orbit coupling or correlations between atoms. It starts from DFT, with a fixed U lowering anions' p levels. U is from linear response (±0.5 eV), and J 70% of the atom's. Gaps are mostly within 1 eV of measurement (Fe₂O₃'s is nearly doubled), γ within about threefold. Some Mott insulators stay metallic. This calculation starts from PBEsol's bands. In our tests its gaps on r²SCAN's and PBEsol's bands differed by up to about 0.8 eV, either way. On r²SCAN's its γ was lower in 9 of 10 metals, typically by 15%, and so further below measurement in 8. On r²SCAN's bands over a third of the high-spin oxides of Mn, Fe and Co didn't settle, and so got no values. On PBEsol's, the fluoride MnF₂'s gap is 2 to 4 eV too narrow. Quantum ESPRESSO gives the bands and U. TRIQS gives the orbitals and lattice sums, and w2dynamics the Monte Carlo, which TRIQS repeats. Our own scripts run the loop, fit the self-energy, and derive gaps, masses and γ.", "caveats": ["Our PAW files hold the 4f electrons of Er in the core, as those of a trivalent ion, so its 4f moments and levels are left out unless a method treats that shell by name."]}, "notes": ["Its times may leave out other runs that it had begun."], "structure": {"cell": {"a": 31.866, "b": 5.627, "c": 3.935}, "sites": [["Er", "4c", 0.1678, 0.25, 0.2371], ["Bi", "4c", 0.0277, 0.25, 0.7872], ["W", "4c", 0.2937, 0.25, 0.2957], ["W", "4c", 0.4199, 0.25, 0.7906], ["O", "4c", 0.2387, 0.25, 0.229], ["O", "4c", 0.2975, 0.25, 0.7482], ["O", "4c", 0.426, 0.25, 0.2453], ["O", "8d", 0.0292, 0.5213, 0.2383], ["O", "8d", 0.1141, 0.5012, 0.2366], ["O", "8d", 0.1788, 0.0283, 0.7326]], "relaxed_in": "r²SCAN", "starting_structure": "a calculated one from the Materials Project"}, "notes_on_the_results": {"notes": ["In PBEsol without spin, the d shells of W1 and W2 have under 0.25 states in the nearest 1.5 eV of the filled bands or of the empty ones. That is this method's cut-off, so it finds no open shell to correlate."]}, "run_times": {"this_calculation": ["Quantum ESPRESSO, PBEsol ground state with its orbital projections (52 atoms): 4.6 min on 16 vCPUs (AMD EPYC)."]}}